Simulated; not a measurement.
{"formula": "TiNi3", "space_group": "P6_3/mmc", "property": "surface energy and work function", "of": {"face": "(0 0 0 1)", "terminations": ["TiNi3, with TiNi3 at 2.06 Å beneath it as cut", "TiNi3, with TiNi3 at 2.06 Å beneath it as cut"]}, "method": {"name": "r²SCAN on a slab", "program": "dft", "known_error": "In our r²SCAN tests, work functions were 0.2 eV too low on average and up to 0.7 (37 faces of 16 crystals), and five elements' mean surface energies within 21% of measurement; compounds' are untested."}, "notes": ["The slab has no spin, so any moment that Ni would take up at the face is left out.", "The surface stress is rough: in our test on one face of a metal, it went from 0.8 to 1.9 N/m with the mesh and the thickness.", "The slab's two sides end in the same planes, but their atoms may lie differently, so its energy and stress are their means, and any pair of numbers has one for each.", "The slab is bare and stoichiometric. A learned potential (PET-OMat) chose its cut and starting positions, from which r²SCAN relaxed it, with its middle held. A reconstruction may have been missed, and no other thickness was tried."], "values": {"mean_surface_energy_J_per_m2": 2.43, "work_function_eV": [4.89, 5.06], "mean_tensile_surface_stress_averaged_over_directions_N_per_m": 2.2, "outer_atoms_move_out_from_slab_middle_A": [{"Ti": -0.02, "Ni": -0.05}, {"Ti": -0.1, "Ni": -0.03}]}, "structure": {"cell": {"a": 5.053, "c": 8.237}, "sites": [["Ti", "2a", 0, 0, 0], ["Ti", "2c", "1/3", "2/3", 0.25], ["Ni", "6g", 0.5, 0, 0], ["Ni", "6h", 0.8278, 0.6556, 0.25]], "relaxed_in": "r²SCAN", "starting_structure": "a measured one from the Crystallography Open Database", "slab": {"atoms": 32, "thickness_A": 16.5, "surface_cell": {"a": 5.05, "b": 5.05, "gamma": 120.0}}}, "ground_state": {"method": "r²SCAN", "program": "dft", "energy_above_hull_meV_per_atom": 0, "magnetic_order": "none"}, "notes_on_the_results": {"notes": ["The cut breaks 27.1 Ni–Ni (2.51 Å) and 27.1 Ti–Ni (2.52 to 2.55 Å) bonds per nm², for the two new faces together."]}, "run_times": {"this_property": ["The learned potential PET-OMat, first guess at the structure, which DFT may not use (16 atoms): 9 s on 4 vCPUs (AMD EPYC).", "The learned potential PET-OMat, screening and relaxations of candidate slabs, 3 runs (at most 112 atoms): from 69 s (1 face) to 2.2 min (13 faces) on 16 vCPUs (AMD EPYC), summing to 4.6 min.", "r²SCAN relaxation in a fixed cell, 3 runs (cell with vacuum): from 33 s (32 atoms, 64 k-points, 5 steps) to 2.2 min (48 atoms, 32 k-points, 4 steps) on 16 vCPUs, summing to 3.7 min.", "r²SCAN single point, 6 runs: from 12 s (16 atoms, 968 k-points) to 1.9 min (48 atoms, 66 k-points, cell with vacuum) on 16 vCPUs (AMD EPYC), summing to 5.3 min.", "Together these used 3.7 vCPU-hours.", "These runs were for 3 cuts of its faces together."]}}